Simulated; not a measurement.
{"formula": "LiTcO2F4", "space_group": "P-42_1m", "property": "spin–orbit splittings at the band edges", "method": {"name": "r²SCAN with spin–orbit coupling", "program": "dft", "known_error": "In our tests on 11 semiconductors with no atom heavier than tellurium, r²SCAN's split-off energies were typically 5% under the measured ones (in Carrier and Wei, arXiv:cond-mat/0403409), while its gaps are usually too narrow, and its spin splittings have had only one test against measurement (Sakano et al., arXiv:1205.3005)."}, "notes": ["The bands, and so the gap, were made self-consistent with spin–orbit coupling, with no atom moved.", "Coordinates of k are in the reciprocal axes of the conventional cell.", "The remaining notes are on the crystal's structure and ground state.", "The gap of a halide in r²SCAN+rVV10 is typically 25 to 35% too narrow, by our tests."], "values": {"r²SCAN_gap_without_the_coupling_eV": 2.96, "r²SCAN_gap_with_the_coupling_eV": 2.95, "valence_top_at": "near k = (0.38, 0, 0)", "conduction_bottom_at": "near k = (0.5, 0.42, 0)", "valence_spin_splitting_meV": 2, "conduction_spin_splitting_meV": 0}, "structure": {"cell": {"a": 4.627, "c": 8.698}, "sites": [["Li", "2c", 0, 0.5, 0.0793], ["Tc", "2c", 0, 0.5, 0.7211], ["O", "4e", 0.1991, 0.6991, 0.6025], ["F", "4e", 0.189, 0.689, 0.9036], ["F", "4e", 0.2178, 0.7178, 0.2432]], "relaxed_in": "r²SCAN+rVV10", "starting_structure": "a guess, made by putting other elements into another crystal's structure, and relaxing or resizing it with learned potentials"}, "ground_state": {"method": "r²SCAN+rVV10", "program": "dft", "energy_above_hull_meV_per_atom": 0, "magnetic_order": "none"}, "notes_on_the_results": {"notes": ["Without the coupling, neither edge is a threefold level that lies clear of the other bands, so no split-off energy is given.", "Spins at the valence edge: the band's two branches lie 2.1 meV apart. The edge lies 0.170 Å⁻¹ from X, where time reversal makes them meet, and 13 meV higher than the band there. That is more than the splitting, so the edge has been moved by something else, and no linear coefficient describes it.", "Spins at the conduction edge: the band's two branches lie within 1 meV of each other. The edge lies 0.113 Å⁻¹ from M, where time reversal makes them meet, and 4.4 meV lower than the band there. That is more than the splitting, so the edge has been moved by something else, and no linear coefficient describes it."]}, "run_times": {"this_property": ["r²SCAN single point, 2 runs (16 atoms): 7 s (75 k-points) and 10 s (192 k-points) on 4 vCPUs (AMD EPYC).", "r²SCAN single point with band energies, 2 runs (16 atoms, 75 k-points): 10 s (bands at 22 k-points) and 15 s (bands at 59 k-points) on 4 vCPUs (AMD EPYC).", "r²SCAN+SOC single point with band energies (16 atoms, 75 k-points, with a search for the band edges over many further k-points): 42 s on 16 vCPUs (Intel Xeon).", "Together these used 14 vCPU-minutes."]}}